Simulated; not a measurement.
{"formula": "PaRu3Ga2", "space_group": "P-3m1", "property": "orbital make-up of the electronic states", "method": {"name": "r²SCAN, with Löwdin's projections of the states", "program": "our DFT code", "known_error": "In our tests on 61 crystals, our DFT code and VASP agreed within 0.05 eV on a centre and 1 point on a share nine times in ten, but another choice of orbitals often changes a share by 10 to 60% of itself, and typically moves a centre by 0.1 eV, or by 0.3 for an early metal's d and 0.7 for a metal's p."}, "notes": ["Our DFT code projects the states on free atoms' orbitals, made orthogonal by Löwdin's method, and our own script averages over energy, so counts and shares are approximate.", "A shell's centre is the mean energy of the middle 80% of its filled states, over all its element's atoms, and its marks are the means around their 10% and 90% points. Its count includes its share of the bonds, so a formally empty shell has one too.", "Energies are from the Fermi level, and states are counted down to −12 eV, or −17 for Pa 6d, Ga 4s and Ga 4p. A shell may have gaps between its marks, so its centre is a mean and needn't be a level. Weight in a distant band can pull a mark far out, and the centre too.", "In reality the 5f states of Pa are much changed by spin–orbit coupling and by correlation, which are left out, so their figures are only a rough guide.", "Densities of states are of both spins, and are converged to about 5%, except beside narrow peaks and in dips. Those at the Fermi level are averaged over about 0.1 eV, so beside a steep edge they take in its tail.", "The rest of the states lies in shells that aren't named, such as most elements' outer s, or in no orbital, as between the atoms. Most metals' empty p shells aren't projected on, so their neighbours' counts and shares take in part of that weight.", "The d shell of Pa is wide enough to take in part of the neighbours' states, so its weight in the filled states and at the Fermi level can be too high.", "The remaining notes are on the crystal's structure and ground state.", "Few compounds of Pa have been made, so a missing competing phase is likelier than usual.", "DFT can miss strong correlation in the 5f bands of protactinium, so the real states at the Fermi level may be quite different."], "structure": {"cell": {"a": 4.519, "c": 5.338}, "sites": [["Pa", "1a", 0, 0, 0], ["Ru", "1b", 0, 0, 0.5], ["Ru", "2d", "1/3", "2/3", 0.1957], ["Ga", "2d", "1/3", "2/3", 0.6718]], "relaxed_in": "r²SCAN", "starting_structure": "a calculated one from the Open Quantum Materials Database"}, "values": {"filled_shells": {"Pa 6d": {"electrons_per_atom": 3.2, "centre_eV": -3.71, "lower_mark_eV": -7.1, "upper_mark_eV": -1.5}, "Pa 5f": {"electrons_per_atom": 1.7, "centre_eV": -2.14, "lower_mark_eV": -3.8, "upper_mark_eV": -0.6}, "Ru 4d": {"electrons_per_atom": 7.3, "centre_eV": -2.49, "lower_mark_eV": -4.6, "upper_mark_eV": -0.8}, "Ga 4s": {"electrons_per_atom": 1.0, "centre_eV": -7.29, "lower_mark_eV": -8.8, "upper_mark_eV": -2.7}, "Ga 4p": {"electrons_per_atom": 1.9, "centre_eV": -3.66, "lower_mark_eV": -6.2, "upper_mark_eV": -1.3}}, "states_at_the_fermi_level_per_eV_per_atom": 0.36, "mean_states_per_eV_per_atom_in_ranges_from_the_fermi_level": {"−1.5 to 0 eV": 0.87, "−0.3 to 0 eV": 0.44, "0 to 0.3 eV": 0.3, "0 to 1.5 eV": 0.76}, "shares_at_the_fermi_level_percent": {"Ru 4d": 60, "Ga 4p": 12, "Pa 5f": 10, "Pa 6d": 8, "Ga 4s": 4, "the rest": 6}, "states_at_the_fermi_level_per_eV_per_atom_of_its_element": {"Pa 6d": 0.18, "Pa 5f": 0.22, "Ru 4d": 0.43, "Ga 4s": 0.046, "Ga 4p": 0.12}}, "ground_state": {"method": "r²SCAN", "program": "our DFT code", "energy_above_hull_meV_per_atom": 19, "magnetic_order": "none"}, "notes_on_the_results": {"notes": ["Within 1.5 eV of the Fermi level the density of states, per eV and atom and averaged over about 0.1 eV, is highest (1.98) at +0.95 eV. It stays above half of that from +0.83 to +1.13 eV. Within 1.5 eV of the Fermi level it is lowest (0.21) at +0.40 eV."]}, "run_times": {"this_property": ["Our DFT code, r²SCAN single point with density of states (6 atoms, 567 k-points, 3,468-point k-mesh for the density of states): 12 s on 16 vCPUs (Intel Xeon)."]}}